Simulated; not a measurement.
{"formula": "Zn3WN4", "space_group": "I-42m", "property": "Bader charges", "method": {"name": "r²SCAN, with Bader's analysis of the density", "program": "our DFT code", "known_error": "In our tests on over 100 crystals, our DFT code's and VASP's mean charges of an element differed by 0.01 e in the median, and by about 0.3 e at most, in perchlorates, where our DFT code's match a calculation with all the electrons."}, "notes": ["A Bader charge is not an oxidation state: in a salt it's usually smaller, and in an alloy it also counts how the atoms share the space.", "Our own script averages the atoms' charges, and gives any maximum of the density on a bond between two like atoms of a non-metal or metalloid to those atoms.", "The values leave out spin–orbit coupling.", "The remaining notes are on the crystal's structure and ground state.", "The gap in r²SCAN is typically 20 to 30% too narrow, by our tests."], "caution": "The crystal's structure or ground state is in some doubt; see the notes after the results.", "values": {"mean_charges_e": {"Zn": 1.15, "W": 2.48, "N": -1.49}, "mean_basin_volumes_Å3": {"Zn": 10.6, "W": 11.6, "N": 13.4}}, "structure": {"cell": {"a": 4.615, "c": 9.114}, "sites": [["Zn", "2a", 0, 0, 0], ["Zn", "4d", 0, 0.5, 0.25], ["W", "2b", 0, 0, 0.5], ["N", "8i", 0.2341, 0.2341, 0.3813]], "relaxed_in": "r²SCAN", "starting_structure": "a calculated one from the Alexandria database"}, "ground_state": {"method": "r²SCAN", "program": "our DFT code", "energy_above_hull_meV_per_atom": 11, "magnetic_order": "none"}, "notes_on_the_results": {"notes": ["The remaining notes are on the crystal's structure and ground state.", "The crystal lies 11 meV per atom above another structure of this formula, one from the Materials Project in space group Pmn2_1."]}, "run_times": {"this_property": ["Our DFT code, r²SCAN single point with Bader charges (8 atoms, 400 k-points): 13 s on 4 vCPUs (AMD EPYC)."]}}